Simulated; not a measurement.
{"step": "HCN* → CN* + H*", "face": "tetragonal MoSi₂(112)", "about": "Part of a network of reactions for the thermal atomic layer deposition of MoSi2 on itself. The slab was cut from the crystal at rev-vdW-DF2's lattice (a = 3.215, c = 7.867 Å), and is 8.3 Å thick, with its lowest 57% of atoms held and Si outermost. In rev-vdW-DF2 it had the lowest surface energy of 19 endings of 9 low-index faces that aren't polar, each in its smallest cell, at chemical potentials midway between those of the film's equilibria with its two neighbouring solids. In rev-vdW-DF2's tests of this slab with Cl, CO and an adatom, a finer k-mesh than the energies' moved an energy of adsorption by up to 0.02 eV (1.8%), a wider cell (where the site was the same) by 0.03 eV (2.3%), and more held layers by 0.09 eV (7.4%), where the percentages are of those energies' mean size. Its outer atoms shift off their symmetric places, in patterns that lie within 0.02 eV a cell of one another. The film is taken to be this form of the crystal, though it may grow in another, or be amorphous.", "method": "Plane-wave PAW DFT in our DFT code. rev-vdW-DF2 made the structures and vibrations, from starts that learned potentials proposed, and r²SCAN+rVV10, optB88-vdW and RPBE are single points on those structures. optB88-vdW is close kin to rev-vdW-DF2, so their agreement shows little, and RPBE has no dispersion, so it binds large fragments too weakly. A star marks what is adsorbed. Each fragment is alone in its cell on a clean face, where a film that grows is crowded and rough. Energies are electronic, with no zero-point energy unless they say so. The slab is Mo24Si60, with its lowest 48 atoms held, in a cell of 1.24 nm² by 25 Å, with a dipole correction. Its k-mesh is 2×2 shifted for structures and 3×3 for energies, which are extrapolated from a Gaussian smearing of 0.2 eV. Each energy had a search for lower electronic states. rev-vdW-DF2's also tested for a magnet, and the other methods have spin only where it found one. Wavenumbers are with the slab held still, so by the reduced mass the stretch of a bond to one of its atoms is too low, by up to about half where that atom is much the lighter. Reactants and products are each at their lowest found, and apart, from runs that aren't among those timed here. Free molecules and solids were relaxed in rev-vdW-DF2 too, in cells and meshes of their own, and each method has one cutoff for them and the slab. Atoms count as bonded within 1.22 times the sum of their covalent radii plus 0.1 Å, and hollows of different stacking aren't told apart.", "search": "The learned potential PET-MAD began 18 scans and 40 guesses with the bonds half made, and refined the lowest, which it also tried at 24 other places. Another learned potential climbed from 32 copies of the lowest tops. DFT tried 2 of the lowest paths, and a lower one may exist. Moves between sites and conformers are taken to be faster than the step. One calculator jumped between all these structures, which is the likely cause of any warning on its trajectory's energy.", "known_errors": ["Against 15 barriers of small molecules on Ru, Rh, Ir and NiAl, derived from measurements (three are those of functionals that match molecular beams, one of them RPBE), the mean absolute error was 0.41 eV (46% of the mean size) in rev-vdW-DF2, 0.50 (55%) in r²SCAN+rVV10, 0.35 (39%) in optB88-vdW and 0.16 (18%) in RPBE. On average rev-vdW-DF2 put the 7 from the gas 0.56 eV (77%) too low, the 5 splittings on the surface 0.29 eV (31%) too low and the 3 recombinations 0.28 eV (22%) too high. In rev-vdW-DF2, 29 differences between them of over 0.2 eV (0.87 on average) were 58% off, and 86% had the right sign. So rev-vdW-DF2 missed our pass mark (0.2 eV and 25%, with differences under 50% off and 85% right in sign). RPBE met it. Trends between faces are barely tested. No measured case had a halogen, a precursor or a large ligand, or was on Mo or a silicide.", "A random 162 steps were searched again on PET-MAD alone, about three times as hard and from another seed. In rev-vdW-DF2 its top was over 0.1 eV lower (about 14% of a typical barrier) in 24, and that much higher in 11. Only 10 of the lower ones were converged saddles that lead to the products, and those were at most 0.5 eV lower.", "As a test of the program alone, VASP made r²SCAN+rVV10 single points on the same structures for 1099 steps of smaller fragments without spin. Its barriers differed from our DFT code's by a mean 0.004 eV (0.6% of their mean size), and by at most 0.03."], "outcome": "The top is a saddle that was converged on DFT's forces, with a negative curvature along its mode. DFT relaxations from its two sides gave the structures before and after it. Those could stop at 0.05 eV/Å, so either may be a shelf and no true minimum.", "top_above_the_reactants_eV": {"rev-vdW-DF2": 1.33, "r²SCAN+rVV10": 1.33, "optB88-vdW": 1.35, "RPBE": 1.24, "range": "0.11 eV, 8% of their mean size (0.02 eV without RPBE)"}, "top_above_the_free_molecule_eV": {"rev-vdW-DF2": -0.33, "r²SCAN+rVV10": -0.48, "optB88-vdW": -0.25, "RPBE": 0.35, "range": "0.83 eV, 235% of their mean size (0.23 eV without RPBE)", "signs": "differ, but only by RPBE's"}, "reaction_energy_eV": {"rev-vdW-DF2": 0.24, "r²SCAN+rVV10": 0.19, "optB88-vdW": 0.12, "RPBE": -0.28, "range": "0.52 eV, 251% of their mean size (0.12 eV without RPBE)", "signs": "differ, but only by RPBE's"}, "rates": {"about": "By transition-state theory, at kT/h over the highest in free energy of the top and the two sides, with no tunnelling, diffusion or count of equivalent paths. Where two fragments meet, a constant is per site, and is to be multiplied by both coverages. The adsorbate's atoms vibrate harmonically on a rigid slab, with imaginary modes and those under 50 cm⁻¹ raised to that, which understates the entropy of what is loosely bound.", "°C": [200, 300, 400], "forward": {"rev-vdW-DF2_zero_point_change_to_the_top_eV": -0.17, "rev-vdW-DF2_prefactor_over_the_top_at_300_°C_per_s": "1.9e+13", "log10_rate_constant_per_s": {"rev-vdW-DF2": [0.7, 3.0, 4.6], "r²SCAN+rVV10": [0.8, 3.0, 4.6], "optB88-vdW": [0.5, 2.8, 4.5], "RPBE": [1.7, 3.8, 5.3], "range": [1.2, 1.0, 0.8], "range_without_RPBE": [0.3, 0.2, 0.1]}}, "backward": {"rev-vdW-DF2_zero_point_change_to_the_top_eV": -0.05, "rev-vdW-DF2_prefactor_over_the_top_at_300_°C_per_s": "2.9e+11", "log10_rate_constant_per_s": {"rev-vdW-DF2": [0.4, 2.3, 3.6], "r²SCAN+rVV10": [-0.2, 1.8, 3.2], "optB88-vdW": [-1.2, 1.0, 2.5], "RPBE": [-4.2, -1.5, 0.4], "range": [4.6, 3.8, 3.2], "range_without_RPBE": [1.6, 1.3, 1.1]}}, "from_the_gas": {"about": "Of an ideal gas that is trapped at every collision, and then either leaves or takes this step, on 15 sites a nm².", "collisions_per_site_and_s_at_10_Pa": [16000.0, 14000.0, 13000.0], "log10_chance_per_collision": {"rev-vdW-DF2": [-0.2, -0.5, -0.9], "r²SCAN+rVV10": [0.0, 0.0, -0.2], "optB88-vdW": [-0.6, -1.1, -1.4], "RPBE": [-6.9, -6.3, -5.9], "range": [6.9, 6.3, 5.7], "range_without_RPBE": [0.6, 1.1, 1.2]}}}, "in_rev-vdW-DF2": {"apart": {"HCN*": "C to 1 Mo and 1 Si; N to 1 Mo and 2 Si", "CN*": "C to 1 Si", "H*": "H to 1 Si"}, "along_the_path": {"before": {"eV_against_the_top_on_the_structures_mesh": -0.65, "parting_C1–H2_Å": 1.12, "bonded": "C to 1 Mo and 1 Si; N to 1 Mo and 1 Si"}, "top": {"eV_against_the_top_on_the_structures_mesh": 0.0, "parting_C1–H2_Å": 1.69, "bonded": "C to 1 Mo and 1 Si; H to 1 Si; N to 1 Mo and 1 Si"}, "after": {"eV_against_the_top_on_the_structures_mesh": -0.27, "parting_C1–H2_Å": 2.76, "bonded": "C to 1 Mo and 1 Si; H to 1 Si; N to 1 Mo and 1 Si"}}, "at_the_top": {"bonds_to_the_slab_Å": {"C1–Si(s)": [1.9], "C1–Mo(s)": [2.31], "H2–Si(s)": [1.61], "N3–Si(s)": [1.81], "N3–Mo(s)": [2.33]}, "own_bonds_Å": {"C1–N3": 1.28}, "bader_charge_e": -2.03, "bader_charges_e": {"C1": -0.11, "H2": -0.41, "N3": -1.51}, "work_function_eV": {"clean": 4.58, "with_it": 4.6}, "d_band_centre_of_the_bonded_atoms_when_clean_eV": -0.28, "largest_move_of_a_slab_atom_Å": 0.54, "wavenumbers_cm-1": "784i 251 340 399 426 485 804 1387 1530", "structure_Å": "C1 0.00 0.00 0.82; H2 0.42 1.53 1.37; N3 -1.25 -0.23 1.00; Mo(s) -1.03 0.61 -1.16; Si(s) 1.45 -0.34 -0.36; Si(s) 0.44 2.51 0.09; Si(s) -2.27 -1.29 -0.05"}}, "notes": ["No barrier was sought between the gas and its adsorbed state."], "doubts": ["Some of these results are doubtful; see the notes after them."], "notes_on_the_results": {"doubts": ["HCN* moves distant atoms of the slab by up to 0.58 Å, so its energy may include a change of the face itself."]}, "run_times": ["a search for a fragment's poses with the learned potential PET-MAD (87 atoms): 210 s on 16 vCPUs (AMD EPYC).", "a search for a step's saddles with the learned potential PET-MAD (87 atoms): 943 s on 16 vCPUs (AMD EPYC).", "rev-vdW-DF2 search for a saddle and its ends in our DFT code, with the learned potential PET-MAD choosing the steps (87 atoms): 595 s on 16 vCPUs (AMD EPYC).", "rev-vdW-DF2 relaxation of a slab in our DFT code (84 atoms): 23 s on 16 vCPUs (AMD EPYC).", "rev-vdW-DF2 single point on a slab in our DFT code, with a search for lower electronic states, 3 runs (84 to 87 atoms): 16 to 335 s each on 16 vCPUs (AMD EPYC).", "r²SCAN+rVV10 single point on a slab in our DFT code, with a search for lower electronic states, 2 runs (84 to 87 atoms): 92 to 159 s each on 16 vCPUs (AMD EPYC).", "optB88-vdW single point on a slab in our DFT code, with a search for lower electronic states, 2 runs (84 to 87 atoms): 29 to 59 s each on 16 vCPUs (AMD EPYC).", "RPBE single point on a slab in our DFT code, with a search for lower electronic states, 2 runs (84 to 87 atoms): 41 to 44 s each on 16 vCPUs (AMD EPYC).", "searches for saddles and their ends with a learned potential, and not DFT (87 atoms): 27 s on one shared H100.", "rev-vdW-DF2 force constants of an adsorbate by finite differences in our DFT code (87 atoms): 251 s on 16 vCPUs (AMD EPYC)."]}